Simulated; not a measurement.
{"formula": "Pt2AuGa2", "space_group": "P4/mbm", "property": "Mössbauer parameters", "of": {"nucleus": "197Au"}, "method": {"name": "r²SCAN", "program": "dft", "known_error": "Those of linear gold(I) were 11 to 38% too small, and those of square-planar gold(III) up to 1.9 mm/s off, most of all where the measured one is near zero."}, "notes": ["Spin–orbit coupling is left out, which can move the gradients at and beside Pt and Au. In our tests it moved some heavy elements' by next to nothing, and Bi's in Bi₂Se₃ by over half."], "structure": {"cell": {"a": 7.445, "c": 2.835}, "sites": [["Pt", "4g", 0.1437, 0.6437, 0], ["Au", "2a", 0, 0, 0], ["Ga", "4h", 0.3454, 0.8454, 0.5]], "relaxed_in": "r²SCAN", "starting_structure": "a calculated one from the Alexandria database"}, "values": {"sites": {"Au": {"isomer_shift_mm_per_s": null, "quadrupole_splitting_mm_per_s": 0.95, "Vzz_1e21_V_per_m2": 8.98, "asymmetry": 0, "Vzz_axis": "along c (towards a neighbouring Au)"}}}, "ground_state": {"method": "r²SCAN", "program": "dft", "energy_above_hull_meV_per_atom": 69, "magnetic_order": "none"}, "notes_on_the_results": {"notes": ["The parameters are for atoms at rest. Velocities are for the γ ray of 77.3 keV. The splitting has the sign of eQVzz, for the ground level's tabulated quadrupole moment Q of +547 mb (Stone, IAEA, INDC(NDS)-0833, 2021).", "At Au the isomer shift comes out as +0.01 mm/s.", "By Löwdin's projections in the DFT code, Au's d orbitals hold 9.70 electrons, and dxy + dx²−y² − (dxz + dyz)/2 − dz² is −0.03, with z along the axis of Vzz. These counts move charge from anions to cations, so they compare only between sites with like neighbours, and to about 0.03 electron. A positive imbalance makes Vzz more positive, but uneven p orbitals, which aren't counted, often outweigh it.", "The isomer shift is against a source in Pt, from the density at the nucleus by a straight line that is fitted to the measured shifts of 12 sites. It misses those by nearly a fifth of their range, so the shift isn't given as a value."]}, "run_times": {"this_property": ["r²SCAN single point with electric field gradients (10 atoms, 2,432 k-points): 47 s on 4 vCPUs (Intel Xeon).", "r²SCAN single point with electric field gradients on a coarser k-mesh as a check (10 atoms, 1,176 k-points): 60 s on 4 vCPUs (Intel Xeon).", "r²SCAN single point (10 atoms, 550 k-points): 33 s on 4 vCPUs (Intel Xeon).", "Together these used 9.3 vCPU-minutes."]}}